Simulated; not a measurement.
{"formula": "PtBi4", "space_group": "C2/c", "property": "orbital make-up of the electronic states", "method": {"name": "r²SCAN+rVV10, with Löwdin's projections of the states", "program": "our DFT code", "known_error": "In our tests on 61 crystals, our DFT code and VASP agreed within 0.05 eV on a centre and 1 point on a share nine times in ten, but another choice of orbitals often changes a share by 10 to 60% of itself, and typically moves a centre by 0.1 eV, or by 0.3 for an early metal's d and 0.7 for a metal's p."}, "notes": ["Our DFT code projects the states on free atoms' orbitals, made orthogonal by Löwdin's method, and our own script averages over energy, so counts and shares are approximate.", "A shell's centre is the mean energy of the middle 80% of its filled states, over all its element's atoms, and its marks are the means around their 10% and 90% points. Its count includes its share of the bonds, so a formally empty shell has one too.", "Energies are from the Fermi level, and states are counted down to −12 eV, or −17 for Bi 6s and Bi 6p. A shell may have gaps between its marks, so its centre is a mean and needn't be a level. Weight in a distant band can pull a mark far out, and the centre too.", "Densities of states are of both spins, and are converged to about 5%, except beside narrow peaks and in dips. Those at the Fermi level are averaged over about 0.1 eV, so beside a steep edge they take in its tail.", "The rest of the states lies in shells that aren't named, such as most elements' outer s, or in no orbital, as between the atoms. Most metals' empty p shells aren't projected on, so their neighbours' counts and shares take in part of that weight.", "These states are calculated without spin–orbit coupling, which would split Bi 6p and Pt 5d."], "structure": {"cell": {"a": 6.549, "b": 12.928, "c": 7.348, "beta": 100.52}, "sites": [["Pt", "4e", 0, 0.0737, 0.25], ["Bi", "8f", 0.237, 0.4518, 0.4072], ["Bi", "8f", 0.2356, 0.2655, 0.7932]], "relaxed_in": "r²SCAN+rVV10", "starting_structure": "a calculated one from the Alexandria database"}, "values": {"filled_shells": {"Pt 5d": {"electrons_per_atom": 9.0, "centre_eV": -3.69, "lower_mark_eV": -4.8, "upper_mark_eV": -2.0}, "Bi 6s": {"electrons_per_atom": 1.9, "centre_eV": -11.05, "lower_mark_eV": -12.7, "upper_mark_eV": -6.2}, "Bi 6p": {"electrons_per_atom": 3.1, "centre_eV": -2.92, "lower_mark_eV": -6.6, "upper_mark_eV": -0.7}}, "states_at_the_fermi_level_per_eV_per_atom": 0.35, "mean_states_per_eV_per_atom_in_ranges_from_the_fermi_level": {"−1.5 to 0 eV": 0.5, "−0.3 to 0 eV": 0.35, "0 to 0.3 eV": 0.4, "0 to 1.5 eV": 0.45}, "shares_at_the_fermi_level_percent": {"Bi 6p": 77, "Pt 5d": 11, "Bi 6s": 8, "the rest": 4}, "states_at_the_fermi_level_per_eV_per_atom_of_its_element": {"Pt 5d": 0.19, "Bi 6s": 0.036, "Bi 6p": 0.34}}, "ground_state": {"method": "r²SCAN+rVV10", "program": "our DFT code", "energy_above_hull_meV_per_atom": 81, "magnetic_order": "none"}, "notes_on_the_results": {"notes": ["Within 1.5 eV of the Fermi level the density of states, per eV and atom and averaged over about 0.1 eV, is highest (0.73) at the lower end of that range. Within 1.5 eV of the Fermi level it is lowest (0.34) at −0.05 eV."]}, "run_times": {"this_property": ["Our DFT code, r²SCAN+rVV10 single point with density of states (10 atoms, 180 k-points, 1,296-point k-mesh for the density of states): 54 s on 16 vCPUs (AMD EPYC)."]}}